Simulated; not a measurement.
{"formula": "In6Se7", "space_group": "P2_1/m", "property": "point defect", "of": {"defect": "interstitial H"}, "method": {"name": "HSE06 supercell at one k-point, with the atoms held where r²SCAN+rVV10 left them after a search in PBEsol, and corrected for its size", "program": "VASP 6.6.1, with our DFT code for the band gap and the permittivities, and pydefect 0.10.1 for the correction", "known_error": "Hydrogen's levels were 0.09 eV from measured ones on average in eight semiconductors; those tests had no host whose gap r²SCAN closes."}, "notes": ["Only its likeliest places were calculated, so a lower one may have been missed. Only the nearest neighbours are listed, so longer bonds may be left out."], "caution": "Some of these results are doubtful; see the notes after them.", "values": {"host_band_gap_eV": 0.31, "stable_charges": [1, 0], "further_charges_may_be_stable": true, "transition_levels": [{"charges": "+1/0", "above_valence_band_eV": null, "below_conduction_band_eV": null}]}, "structure": {"cell": {"a": 9.465, "b": 4.065, "c": 17.705, "beta": 100.79}, "sites": [["In", "2e", 0.0172, 0.25, 0.1048], ["In", "2e", 0.0679, 0.25, 0.6253], ["In", "2e", 0.328, 0.25, 0.967], ["In", "2e", 0.4709, 0.25, 0.7725], ["In", "2e", 0.6471, 0.25, 0.4529], ["In", "2e", 0.8187, 0.25, 0.6873], ["Se", "2e", 0.1218, 0.25, 0.8412], ["Se", "2e", 0.1637, 0.25, 0.4938], ["Se", "2e", 0.2429, 0.25, 0.2262], ["Se", "2e", 0.5307, 0.25, 0.0933], ["Se", "2e", 0.5559, 0.25, 0.5926], ["Se", "2e", 0.7539, 0.25, 0.3192], ["Se", "2e", 0.8303, 0.25, 0.9674]], "relaxed_in": "r²SCAN+rVV10", "starting_structure": "a calculated one from the Materials Project"}, "ground_state": {"method": "r²SCAN+rVV10", "program": "our DFT code", "energy_above_hull_meV_per_atom": 16, "magnetic_order": "none"}, "notes_on_the_results": {"notes": ["Charges from +1 to −1 were calculated, in a supercell of 78 atoms whose images lie 9.5 Å apart. There, at one mean-value k-point, away from Γ, VASP relaxed 14 defect structures with PBEsol, and then, with r²SCAN+rVV10, the best at each charge that the defect held. A relaxation stops, often at its first step in the second functional, once it is predicted to gain under 4 meV more in the first or 8 meV in the second, and that gain is counted. One that runs out of steps may have up to 50 meV left. The size correction (after Kumagai and Oba) uses a static permittivity of 24 to 55 by axis, from our DFT code's perturbation theory with r²SCAN. That functional gives this crystal a direct gap of only 0.06 eV, so the permittivity is a rough one, from a coarse k-mesh that avoids the points of high symmetry.", "VASP then ran HSE06 on four of the defect's structures and on the perfect cell, with the atoms held. Those are the states that were stable in r²SCAN or might become so, and the hybrid hasn't tested any other charge. The valence-band top is the perfect cell's highest level, moved by r²SCAN's step from its k-point to the true top, and the gap of 0.3 eV is HSE06's by our DFT code.", "As the Fermi level rises through the gap, the defect's charge goes from +1 to 0. (+1/0) isn't settled: at a charge of 0, not every starting structure settled in the search for a distortion that traps its electron. It isn't known whether the defect can turn negative.", "Counting from the valence-band top, the study from r²SCAN+rVV10's energies, in the same gap, has (+1/0) not settled.", "At a charge of +1, it has 1 Se at 1.47 Å.", "In r²SCAN+rVV10 the lowest state at a charge of −1 came from the proton's own structure, and lies 0.25 eV below the best from the other starting structures. From +1 to that state the H stays bonded to Se, and the highest filled orbital then has its largest share, 18%, on one In.", "These further numbers aren't settled. By HSE06's own states, at +1, 0 and −1, (+1/0) lies 0.23 eV inside the conduction band.", "In r²SCAN+rVV10 the crystal's bands meet or nearly do, so its step to the valence-band top is rough.", "The remaining notes are on the crystal's structure and ground state.", "The ground state's bands, in r²SCAN+rVV10, touch or overlap only slightly, and that functional can close a real gap."]}, "run_times": {"this_property": ["Our DFT code, r²SCAN single point (26 atoms, 16 k-points): 12 s on 4 vCPUs (AMD EPYC 9R05).", "Our DFT code, r²SCAN single point (26 atoms, 60 k-points): 17 s on 16 vCPUs (AMD EPYC).", "Our DFT code, r²SCAN single point with band energies, 4 runs (26 atoms): from 14 s (36 k-points, bands at 22 k-points) to 46 s (36 k-points, bands at 113 k-points) on 16 vCPUs (AMD EPYC), summing to 98 s.", "Our DFT code, HSE06 single point with band energies, 2 runs (26 atoms, 18 k-points): 5.1 min (bands at 5 k-points) and 6.7 min (bands at 2 k-points) on 32 vCPUs (AMD EPYC).", "Our DFT code, r²SCAN DFPT permittivity and Born charges with their ground state (26 atoms, 18 k-points): 13 min on 16 vCPUs (AMD EPYC).", "Our DFT code, r²SCAN DFPT Γ-point phonons with their ground state (26 atoms, 18 k-points): 97 min on 16 vCPUs (AMD EPYC).", "pydefect, finite-size charge corrections, 18 runs: 2 to 3 s each on 4 vCPUs (AMD EPYC), summing to 49 s.", "Its runs, timed or not, include those on the perfect crystal, and the semilocal search for the defect's structures."]}}